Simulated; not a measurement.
{"step": "Al(N(CH3)2)3* → Al(N(CH3)2)2* + N(CH3)2*", "covered_by": "dmbd*, 3 in the cell, or 1.9 a nm²", "abbreviations": {"dmbd": "2,3-dimethylbutadiene, C6H10"}, "face": "RuAl(100)", "about": "Part of a network of reactions for the thermal atomic layer deposition of RuAl on itself. The slab was cut from the crystal at rev-vdW-DF2's lattice (a = 2.993 Å), and is 8.8 Å thick, with its lowest 57% of atoms held and Al outermost. In rev-vdW-DF2 it had the lowest surface energy of 8 endings of 5 low-index faces that aren't polar, each in its smallest cell, at chemical potentials midway between those of the film's equilibria with its two neighbouring solids. In rev-vdW-DF2's tests of this slab with Cl, CO and an adatom, a finer k-mesh than the energies' moved an energy of adsorption by up to 0.02 eV (0.9%), a wider cell (where the site was the same) by 0.02 eV (0.9%), and more held layers by 0.02 eV (1.2%), where the percentages are of those energies' mean size.", "method": "Plane-wave PAW DFT in our DFT code. rev-vdW-DF2 made the structures and vibrations, from starts that learned potentials proposed, and r²SCAN+rVV10, optB88-vdW and RPBE are single points on those structures. optB88-vdW is close kin to rev-vdW-DF2, so their agreement shows little. RPBE has no dispersion, so it binds large fragments too weakly, to the slab and to each other. A star marks what is adsorbed. Energies are electronic, with no zero-point energy unless they say so. PET-MAD ran with D3 dispersion. The slab is Al72Ru54, with its lowest 72 atoms held, in a cell of 1.61 nm² by 27.5 Å, with a dipole correction. Its k-mesh is 2×2 shifted for structures and 3×3 for energies, which are extrapolated from a Gaussian smearing of 0.2 eV. Each energy had a search for lower electronic states. rev-vdW-DF2's also tested for a magnet, and the other methods have spin only where it found one. In a bond or a structure the slab's atoms are marked (s) and the layer's (l), and z is from the slab's highest atom under the layer alone. Atoms count as bonded within 1.22 times the sum of their covalent radii plus 0.1 Å, and hollows of different stacking aren't told apart. Wavenumbers are with the slab held still, so by the reduced mass the stretch of a bond to one of its atoms is too low, by up to about half where that atom is much the lighter. The layer is held still too, so the stretch of a heavy atom's bond to one of its light atoms can be several times too low. The layer's copies are spectators, and whatever the equation names is added to them. Every structure has that same count, which stay whole on the slab but are arranged anew, and its energy is taken against the layer alone, as its own search arranged it, which needn't be the lowest way. What is added can squeeze the spectators into the rest of a small cell, which can cost more than on a wide face at this coverage. Only a metal atom that is added, bare or in a complex, may bond to spectators, and not if one of its ligands is their like. Any other bond to one counts as another species, and so as another step. Whether such a layer would form, or last at a process's temperature, isn't tested here. Each reactant and product is at its lowest found, in a cell of its own with the whole layer. But Al(N(CH3)2)3* was sought by landing the free molecule, so a lower form may lie behind a barrier. A path may pass through such a form, and the values still count from the given one.", "the_layer_alone_in_rev-vdW-DF2": {"copies_by_their_bonds": {"C to 1 Al (×3)": 2, "C to 1 Al (×2)": 1}}, "search": "The learned potential PET-MAD began 18 scans and 40 guesses with the bonds half made, tried tops in 80 further arrangements of the spectators, and refined the lowest. DFT tried 3 of its lowest paths, and a lower one may exist. Moves between sites, of the spectators too, are taken to be faster than the step.", "known_errors": ["Against 15 barriers of small molecules on Ru, Rh, Ir and NiAl, derived from measurements (three are those of functionals that match molecular beams, one of them RPBE), the mean absolute error was 0.41 eV (46% of the mean size) in rev-vdW-DF2, 0.50 (55%) in r²SCAN+rVV10, 0.35 (39%) in optB88-vdW and 0.16 (18%) in RPBE. On average rev-vdW-DF2 put the 7 from the gas 0.56 eV (77%) too low, the 5 splittings on the surface 0.29 eV (31%) too low and the 3 recombinations 0.28 eV (22%) too high. In rev-vdW-DF2, 29 differences between them of over 0.2 eV (0.87 on average) were 58% off, and 86% had the right sign. So rev-vdW-DF2 missed our pass mark (0.2 eV and 25%, with differences under 50% off and 85% right in sign). RPBE met it. Trends between faces are barely tested. No measured case had a halogen, a precursor or a large ligand, or was on Mo or a silicide.", "In all 26 whole reactions that were checked against tabulated enthalpies (of metal halides, carbonyls and RuO₄), all four methods put the way from the gaseous precursor to the film too far uphill, by a mean 1.6 to 1.9 eV a molecule (47% to 57% of the mean size). Their spread doesn't show this error, and how it's shared among the steps is unknown.", "That check is of clean faces. Among spectators only two values were checked, water's binding among O on Ru and CO's barrier to burning among O on Rh (with 0.44 of a layer, against the measured 0.5), and the mean absolute error was 0.18 eV (20% of the mean size) in rev-vdW-DF2, 0.33 (37%) in r²SCAN+rVV10, 0.18 (21%) in optB88-vdW and 0.27 (30%) in RPBE. These are too few for a pass.", "A lower arrangement may exist. A fragment that is no step's reactant has seldom had such a start.", "Of 161 random states and tops on covered faces, a search twice as long from another seed found one lower by over 0.1 eV for 29 (18%), by 1.12 eV at most, and only a higher one for 25. It found one for 1 of the 2 that had none.", "In 14 random cases with no spin in the narrower cells, VASP's r²SCAN+rVV10 gave the saddles' heights over their two ends within 0.008 eV of this program's on average (1.0% of their mean size), and 0.04 eV at worst."], "outcome": "The top is a saddle that was converged on DFT's forces, with a negative curvature along its mode. DFT relaxations from its two sides gave the structures before and after it. Those could stop at 0.05 eV/Å, so either may be a shelf and no true minimum.", "top_above_the_reactants_eV": {"covered": {"rev-vdW-DF2": 1.48, "r²SCAN+rVV10": 1.51, "optB88-vdW": 1.56, "RPBE": 3.22, "range": "1.74 eV, 90% of their mean size (0.08 eV without RPBE)"}, "clean": {"rev-vdW-DF2": 0.8, "r²SCAN+rVV10": 0.93, "optB88-vdW": 0.78, "RPBE": 0.64}}, "top_above_the_free_molecule_eV": {"covered": {"rev-vdW-DF2": 0.77, "r²SCAN+rVV10": 0.75, "optB88-vdW": 0.61, "RPBE": 3.64, "range": "3.03 eV, 210% of their mean size (0.16 eV without RPBE)", "signs": "agree"}, "clean": {"rev-vdW-DF2": -2.16, "r²SCAN+rVV10": -2.19, "optB88-vdW": -2.27, "RPBE": -0.51}}, "rise_of_the_top_from_the_clean_face_eV": {"rev-vdW-DF2": 2.93, "r²SCAN+rVV10": 2.93, "optB88-vdW": 2.88, "RPBE": 4.15, "range": "1.27 eV, 39% of their mean size (0.05 eV without RPBE)", "signs": "agree"}, "entrance": "PET-MAD pressed the molecule through the layer onto the slab and lifted it off in several ways, and DFT relaxed only the highest point of the lowest one or two, with the height of its centre held and springs that keep its bonds from stretching far, which can raise it. A point whose layer then moved by over 0.8 Å is passed over, so the easiest way in may be lower. It lay 5.3 Å from the slab, and at -0.21 eV against the free molecule in rev-vdW-DF2. So no clear barrier over the gas was seen, but the potential may hide one further in. The layer moved by up to 0.4 Å in that relaxation, so a point further in may lie higher.", "rates": {"about": "By transition-state theory, at kT/h over the highest in free energy of the top and the two sides, with no tunnelling, diffusion or count of equivalent paths. Where two fragments meet, a constant is per site, and is to be multiplied by both coverages. The adsorbate's atoms vibrate harmonically on a rigid slab, with imaginary modes and those under 50 cm⁻¹ raised to that, which understates the entropy of what is loosely bound. They leave out the layer's own vibrations and the entropy of its arrangements. The products apart have no energy here, so no rise to them is counted.", "°C": [200, 300, 400], "forward": {"rev-vdW-DF2_zero_point_change_to_the_top_eV": 0.07, "rev-vdW-DF2_prefactor_over_the_top_at_300_°C_per_s": "1.1e+09", "log10_rate_constant_per_s": {"rev-vdW-DF2": [-7.4, -4.6, -2.6], "r²SCAN+rVV10": [-7.7, -4.8, -2.8], "optB88-vdW": [-8.3, -5.3, -3.3], "RPBE": [-26.0, -19.9, -15.7], "range": [18.6, 15.3, 13.1], "range_without_RPBE": [0.9, 0.7, 0.7]}}, "from_the_gas": {"about": "Of an ideal gas that is trapped at every collision, and then either leaves or takes this step, on 15 sites a nm². It assumes a free way to where the path begins, which may be a ready hole in the layer, so the real chance may be orders of magnitude lower.", "collisions_per_site_and_s_at_10_Pa": [6400.0, 5800.0, 5400.0], "log10_chance_per_collision_if_the_way_in_is_free": {"rev-vdW-DF2": [-17.4, -15.7, -14.6], "r²SCAN+rVV10": [-17.1, -15.5, -14.4], "optB88-vdW": [-15.7, -14.3, -13.3], "RPBE": [-48.0, -41.0, -36.0], "range": [32.3, 26.7, 22.7], "range_without_RPBE": [1.7, 1.4, 1.3]}}}, "in_rev-vdW-DF2": {"apart": {"Al(N(CH3)2)3*": "it lies clear of the slab"}, "along_the_path": {"before": {"eV_against_the_top_on_the_structures_mesh": -0.99, "parting_Al1–N15_Å": 1.98, "bonded": "Al to 3 Al and 1 Ru; N to 1 Al (×2)"}, "top": {"eV_against_the_top_on_the_structures_mesh": 0.0, "parting_Al1–N15_Å": 3.18, "bonded": "Al to 4 Al and 1 Ru; N to 1 Al (×2)"}, "after": {"eV_against_the_top_on_the_structures_mesh": -0.11, "parting_Al1–N15_Å": 3.6, "bonded": "Al to 4 Al and 1 Ru; N to 1 Al; N to 2 Al"}}, "at_the_top": {"bonds_to_the_slab_Å": {"Al1–Ru(s)": [2.5], "Al1–Al(s)": [2.65, 2.84, 2.89, 3.1], "N6–Al(s)": [2.02], "N15–Al(s)": [1.93]}, "own_bonds_Å": {"Al1–N6": 1.96, "C2–N6": 1.47, "N6–C7": 1.48, "C11–N15": 1.45, "N15–C16": 1.46, "Al1–N24": 1.81, "C20–N24": 1.45, "N24–C25": 1.45}, "bader_charge_e": -0.5, "bader_charges_e": {"Al1": 2.0, "C2": 0.3, "N6": -1.5, "C7": 0.29, "C11": 0.34, "N15": -1.4, "C16": 0.31, "C20": 0.35, "N24": -1.39, "C25": 0.35}, "work_function_eV": {"the_layer_alone": 3.53, "with_it": 3.58}, "wavenumbers_cm-1": "109i 75 104 124 132 149 152 164 172 181 190 204 217 237 241 245 260 278 286 294 296 311 334 373 396 411 469 501 525 631 903 935 979 1030 1032 1051 1071 1074 1082 1109 1118 1126 1129 1130 1154 1204 1205 1250 1372 1379 1390 1392 1404 1406 1415 1417 1420 1423 1427 1431 1440 1442 1444 1451 1458 1463 2849 2851 2860 2876 2880 2887 2893 2894 2900 2925 2935 2966 2978 3035 3044 3051 3062 3062", "to_the_nearest_spectators_Å": ["H8–H(l) 1.85", "H17–H(l) 2.15", "H18–C(l) 2.31"], "structure_Å": "Al1 0.00 0.00 1.50; C2 -2.49 -1.41 2.40; H3 -2.34 -1.55 3.49; H4 -3.59 -1.42 2.23; H5 -2.06 -2.26 1.86; N6 -1.91 -0.15 1.92; C7 -2.45 0.97 2.73; H8 -1.72 1.78 2.82; H9 -2.71 0.63 3.74; H10 -3.37 1.39 2.27; C11 -0.09 -3.83 2.49; H12 -0.60 -3.22 3.26; H13 0.42 -4.65 3.01; H14 -0.87 -4.28 1.85; N15 0.86 -3.06 1.70; C16 1.89 -2.57 2.61; H17 2.37 -3.41 3.14; H18 2.66 -2.02 2.06; H19 1.48 -1.90 3.39; C20 2.06 1.01 3.29; H21 2.01 1.91 3.94; H22 2.74 0.29 3.78; H23 2.52 1.32 2.34; N24 0.74 0.45 3.09; C25 0.13 0.18 4.38; H26 -0.80 -0.38 4.28; H27 0.81 -0.42 5.02; H28 -0.08 1.12 4.93; Ru(s) 0.20 -0.07 -0.99; Al(s) 0.36 -2.36 -0.03; Al(s) 0.26 2.24 -0.31; Al(s) 2.51 -0.03 -0.32; Al(s) -2.13 -0.01 -0.08; H(l) -0.78 3.14 1.98; H(l) 4.32 -3.87 2.36; C(l) 4.63 -0.86 1.70"}}, "notes": ["Al(N(CH3)2)3* is bound differently on the clean face (Al to 4 Al and 1 Ru; N to 1 Al (×2)), so the two faces' values are of unlike states.", "In RPBE the reactant lies above the free molecule at this structure, so barriers and rates from that state mean little there."], "run_times": ["a search for a fragment's layers with the learned potential PET-MAD (270 atoms): 7,916 s on 16 vCPUs (AMD EPYC).", "anneals by molecular dynamics, and relaxations with a learned potential, and not DFT (174 atoms): 69 s on one shared H100.", "relaxations with a learned potential, and not DFT (174 atoms): 2 s on one shared H100.", "rev-vdW-DF2 relaxation of a slab in our DFT code, 5 runs (174 atoms): 307 to 959 s each on 16 vCPUs (AMD EPYC, Intel Xeon).", "rev-vdW-DF2 single point on a slab in our DFT code, with a search for lower electronic states, 2 runs (174 atoms): 55 to 382 s each on 16 vCPUs (AMD EPYC).", "a search for a fragment's poses with the learned potential PET-MAD (154 atoms): 1,726 s on 16 vCPUs (AMD EPYC).", "a search for a step's saddles with the learned potential PET-MAD, 2 runs (154 to 202 atoms): 1,851 to 3,942 s each on 16 vCPUs (AMD EPYC).", "a search for a fragment's poses among spectators with the learned potential PET-MAD (202 atoms): 1,864 s on 16 vCPUs (AMD EPYC).", "rev-vdW-DF2 search for a saddle and its ends in our DFT code, with the learned potential PET-MAD choosing the steps (202 atoms): 4,437 s on 16 vCPUs (Intel Xeon).", "r²SCAN+rVV10 single point on a slab in our DFT code, with a search for lower electronic states (174 atoms): 285 s on 16 vCPUs (AMD EPYC).", "optB88-vdW single point on a slab in our DFT code, with a search for lower electronic states (174 atoms): 110 s on 16 vCPUs (AMD EPYC).", "RPBE single point on a slab in our DFT code, with a search for lower electronic states (174 atoms): 84 s on 16 vCPUs (AMD EPYC).", "rev-vdW-DF2 single point on a slab in our DFT code, with a search for lower electronic states (202 atoms): 183 s on 32 vCPUs (AMD EPYC).", "r²SCAN+rVV10 single point on a slab in our DFT code, with a search for lower electronic states (202 atoms): 287 s on 32 vCPUs (AMD EPYC).", "optB88-vdW single point on a slab in our DFT code, with a search for lower electronic states (202 atoms): 50 s on 32 vCPUs (AMD EPYC).", "RPBE single point on a slab in our DFT code, with a search for lower electronic states (202 atoms): 53 s on 32 vCPUs (AMD EPYC).", "rev-vdW-DF2 force constants of an adsorbate by finite differences in our DFT code, 5 runs (202 atoms): 877 to 1,839 s each on 16 vCPUs (AMD EPYC, Intel Xeon)."]}